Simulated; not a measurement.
{"material": "amorphous SiO₂/largely crystalline HfO₂ with an oxide layer of 50% Ca and 50% Mg, at 10.9×10¹⁴ cations/cm²", "family": "thinner and thicker dipole layers between amorphous silica and largely crystalline hafnia", "design": {"dopant": "Ca", "codopant": "Mg", "share": 50, "cations": 12}, "added_cations_1e14_per_cm2": {"Ca": 5.44, "Mg": 5.44}, "method": "Learned potentials made this structure. NEP89 quenched the two films, and PET-MAD relaxed them, and then, with every mass set to 25 u, melted the middle of the stack at 5000 K, held it at 3200 K for 4.5 ps, cooled it to 1400 K in 9 ps and then to 100 K, and relaxed it. r²SCAN at 500 eV (PAW, Γ point, dipole correction) then relaxed it for up to 12 steps, towards 0.12 eV/Å. Atoms tagged 0 stayed where the potentials put them, and those tagged 2 moved as one body. The undoped stacks' and crystalline oxides' values were calculated beforehand in the DFT code, with the same PAW files. A threshold shift is the vacuum step of a blank, which is the same stack with a layer of HfO₂, less this stack's. The blank's layer has as many cations as this one. What HSE06 adds to the blank is taken from a blank with eight. No cell was tested for whether bonds still join the silica to the hafnia.", "check_against_measurements": "At this dose the method failed its check. With La, Al and Y, mean shifts from the blank were 0.37 V off, where predicting no shift gives 0.29, though the three came out in the measured order. From the stack with no layer, which wasn't the check's zero, they were 0.20 V off. The measured values were interpolated or scaled from other doses, and the other elements and quantities are unchecked at this one. No measured shift was compared for Ca. Measured with Mg alone, in other stacks: −0.2 V (Ritzenthaler et al., ICICDT 2015) and −0.5 V (Sato et al., VLSI Symposium 2008), both at unknown doses.", "limits": "There is no silicon channel, gate metal or fixed charge, and the layer was put at the interface by hand. The potentials have no explicit long-range electrostatics. PET-MAD's energies favour large dipoles more than r²SCAN's do, so it probably exaggerates differences between layers. The slab's free faces can set its gap. The melt's height is fixed by an assumed volume for each oxide, which the added thickness mostly repeats.", "note": "This is one small glass. Its step scatters from glass to glass by 0.6 to 1.2 V, depending on the layer, so only the mean of many is a prediction. A state's shares are as the DFT code divides it among the atoms, and another division would give other shares.", "zero_of_the_shifts": "The blank only adds HfO₂ to HfO₂, which should shift nothing, yet its vacuum step lies 0.41 ± 0.05 V from that of the stack with no layer, for an unknown cause. So the zero of these shifts is unsure by about that much, and those from the blank were mostly more negative than the measured ones.", "threshold_shift_of_all_cells_V": {"mean": -1.0, "standard_error": 0.08, "cells": 127, "mean_from_the_stack_with_no_layer": -0.579}, "r2SCAN": {"vacuum_step_hafnia_less_silica_eV": -1.033, "slab_gap_eV": 4.174, "highest_filled_state_shares": {"O": 0.94, "Si": 0.02, "Hf": 0.01, "Ca": 0.02, "Mg": 0.01}, "lowest_empty_state_shares": {"O": 0.4, "Si": 0.0, "Hf": 0.59, "Ca": 0.0, "Mg": 0.0}, "threshold_shift_V": -0.796, "largest_force_left_eV_per_angstrom": 0.066, "dopants": {"Ca": {"effective_coordination_number": 4.53, "oxygen_bond_angstrom": 2.286, "share_of_its_oxygens_on_Si": 0.64, "share_of_its_oxygens_on_Hf": 0.48}, "Mg": {"effective_coordination_number": 4.7, "oxygen_bond_angstrom": 2.043, "share_of_its_oxygens_on_Si": 0.7, "share_of_its_oxygens_on_Hf": 0.48}}, "Si_O_Si_bridges": 37, "oxygens_on_one_Si": 22, "O_O_bonds": 0}, "structure_from_the_learned_potentials": {"cell_angstrom": [10.5, 10.5, 29.0], "elements": "O Si O O O O Si O O O Si O O O Si O O Si O Si O Si O O O Si O Si Si O Si Si O O O O Si O O O O O Si O O O O O Si Si Si Si O O O O O O O O Si O O Si Si Si O O Si O Si O O Hf O Hf Hf Hf Hf O Hf O Hf Hf O O Hf O Hf O Hf O Hf O O Hf O O O Hf O Hf O O O O O O O O O O Hf O O O O O O O O O O O Hf Hf Hf O Hf O O Hf O O O O Hf O Hf O Hf O O O O Ca Mg O Mg O Mg Mg O Mg O O Ca Ca Ca O O Mg Ca O O O Ca O", "tags": "010100001001101001000101011101000010001111011110110101011011111010010011112211221221121212112222111112212221122121222111122212211112121112222121111111111111111111111111", "positions_angstrom": [[2.121, 7.28, 5.129], [6.476, 8.73, 9.866], [10.264, 1.556, 7.864], [6.39, 4.198, 18.204], [2.691, 8.242, 7.618], [8.355, 8.876, 6.683], [4.831, 10.38, 6.012], [0.05, 10.174, 5.903], [5.598, 1.994, 11.142], [6.27, 8.581, 8.251], [0.687, 0.964, 6.64], [3.991, 0.347, 12.435], [10.211, 4.286, 11.51], [10.127, 7.461, 5.5], [3.104, 9.557, 12.98], [0.096, 8.623, 7.916], [5.405, 4.219, 6.278], [5.086, 5.987, 10.031], [1.073, 3.748, 7.468], [0.381, 2.865, 8.623], [3.674, 9.359, 5.434], [8.942, 4.384, 10.417], [3.021, 3.514, 5.606], [0.592, 8.062, 14.554], [0.8, 4.905, 5.145], [1.929, 2.526, 17.029], [4.245, 4.657, 16.652], [7.024, 1.6, 15.086], [0.868, 6.426, 5.712], [5.5, 4.652, 10.809], [1.425, 3.586, 5.893], [3.498, 0.993, 8.235], [4.831, 1.484, 5.538], [4.603, 10.494, 7.605], [7.944, 9.102, 10.364], [6.742, 6.724, 6.521], [9.913, 8.779, 6.453], [4.023, 2.496, 7.837], [3.489, 0.876, 9.843], [1.188, 2.599, 10.011], [9.864, 9.002, 12.326], [8.477, 5.846, 10.185], [6.857, 8.356, 6.765], [3.525, 6.269, 10.386], [1.36, 6.501, 12.1], [9.486, 3.59, 9.118], [5.901, 7.314, 10.448], [1.055, 6.288, 7.331], [2.378, 7.153, 11.108], [4.101, 5.766, 15.463], [1.317, 7.613, 8.221], [0.223, 9.346, 13.6], [0.813, 2.128, 5.49], [9.979, 0.044, 14.415], [2.126, 0.716, 7.383], [5.653, 2.318, 15.445], [10.079, 1.912, 12.214], [6.137, 9.443, 5.769], [7.818, 3.489, 11.348], [1.363, 7.538, 9.816], [4.662, 0.667, 10.965], [1.865, 3.3, 12.591], [3.04, 8.515, 11.733], [5.452, 5.758, 6.892], [6.166, 3.471, 11.638], [3.242, 7.932, 6.1], [4.287, 6.706, 6.285], [5.548, 9.93, 10.488], [4.372, 2.923, 6.294], [5.309, 5.519, 8.498], [0.702, 2.89, 11.574], [3.887, 7.178, 16.32], [1.034, 6.621, 16.564], [7.903, 5.627, 18.456], [2.628, 3.244, 21.85], [4.379, 4.658, 22.336], [4.576, 5.429, 18.459], [0.815, 5.69, 18.444], [4.378, 9.905, 22.35], [6.133, 5.77, 22.056], [6.113, 8.197, 19.733], [9.627, 3.24, 21.854], [0.878, 4.656, 22.336], [2.744, 7.958, 19.851], [6.293, 9.32, 17.95], [2.628, 0.518, 22.054], [9.595, 8.335, 19.691], [4.377, 8.532, 23.821], [2.18, 8.255, 15.98], [7.874, 3.283, 23.809], [7.614, 0.318, 18.455], [7.919, 4.413, 20.238], [9.629, 1.99, 23.438], [2.628, 8.492, 21.866], [4.375, 3.286, 23.807], [0.88, 9.904, 22.35], [8.194, 1.951, 19.486], [8.093, 5.367, 16.318], [0.877, 4.442, 20.232], [9.623, 6.623, 15.703], [8.351, 8.086, 15.428], [7.88, 4.656, 22.339], [0.878, 6.09, 23.867], [7.808, 9.673, 20.189], [4.379, 0.847, 23.866], [6.126, 3.246, 21.852], [6.126, 8.493, 21.866], [3.008, 5.289, 14.406], [9.56, 9.86, 18.209], [0.879, 0.846, 23.868], [0.881, 3.284, 23.807], [1.828, 3.925, 17.801], [2.629, 7.237, 23.445], [4.385, 3.989, 19.943], [7.884, 6.09, 23.87], [9.628, 0.513, 22.058], [6.131, 0.518, 22.056], [1.452, 10.062, 16.337], [2.388, 2.346, 15.501], [5.593, 5.944, 14.857], [0.884, 9.621, 20.153], [9.63, 5.768, 22.052], [9.627, 8.49, 21.865], [4.378, 6.091, 23.865], [6.316, 3.018, 19.757], [7.877, 9.904, 22.352], [6.129, 1.994, 23.437], [3.475, 8.947, 14.419], [0.995, 0.138, 18.342], [9.635, 4.34, 18.247], [0.709, 1.758, 19.652], [2.629, 1.994, 23.435], [4.374, 9.489, 20.154], [2.627, 5.77, 22.051], [6.158, 6.726, 18.105], [7.815, 1.011, 16.485], [9.807, 3.092, 19.841], [7.879, 0.845, 23.871], [9.63, 7.236, 23.445], [0.879, 8.531, 23.821], [6.13, 7.239, 23.447], [4.563, 6.937, 20.061], [7.874, 8.53, 23.823], [9.507, 6.932, 17.956], [2.714, 1.552, 18.116], [8.436, 0.218, 12.072], [2.405, 3.061, 19.8], [7.171, 0.32, 14.108], [1.095, 0.938, 15.034], [0.406, 1.831, 16.935], [9.105, 3.556, 13.123], [6.505, 4.244, 15.06], [2.726, 6.22, 18.694], [1.346, 5.134, 13.424], [1.616, 10.213, 13.263], [5.884, 3.664, 13.175], [6.199, 7.735, 16.02], [3.809, 3.008, 13.936], [9.409, 3.384, 16.236], [10.066, 4.968, 14.448], [2.533, 8.98, 18.131], [8.494, 9.969, 15.396], [9.611, 7.618, 10.667], [5.862, 1.331, 18.879], [0.743, 7.142, 19.882], [7.913, 7.136, 19.921], [4.326, 0.025, 18.074], [8.035, 2.843, 14.6]]}, "structure_after_r2SCAN": {"cell_angstrom": [10.5, 10.5, 29.0], "elements": "O Si O O O O Si O O O Si O O O Si O O Si O Si O Si O O O Si O Si Si O Si Si O O O O Si O O O O O Si O O O O O Si Si Si Si O O O O O O O O Si O O Si Si Si O O Si O Si O O Hf O Hf Hf Hf Hf O Hf O Hf Hf O O Hf O Hf O Hf O Hf O O Hf O O O Hf O Hf O O O O O O O O O O Hf O O O O O O O O O O O Hf Hf Hf O Hf O O Hf O O O O Hf O Hf O Hf O O O O Ca Mg O Mg O Mg Mg O Mg O O Ca Ca Ca O O Mg Ca O O O Ca O", "tags": "010100001001101001000101011101000010001111011110110101011011111010010011112211221221121212112222111112212221122121222111122212211112121112222121111111111111111111111111", "positions_angstrom": [[2.121, 7.28, 5.129], [6.482, 8.661, 9.862], [10.264, 1.556, 7.864], [6.601, 3.682, 18.04], [2.691, 8.242, 7.618], [8.355, 8.876, 6.683], [4.831, 10.38, 6.012], [0.05, 10.174, 5.903], [5.521, 1.941, 11.056], [6.27, 8.581, 8.251], [0.687, 0.964, 6.64], [4.004, 0.209, 12.4], [10.217, 4.104, 11.512], [10.127, 7.461, 5.5], [3.18, 9.355, 12.902], [0.096, 8.623, 7.916], [5.405, 4.219, 6.278], [5.117, 5.909, 10.048], [1.073, 3.748, 7.468], [0.381, 2.865, 8.623], [3.674, 9.359, 5.434], [8.934, 4.26, 10.452], [3.021, 3.514, 5.606], [0.698, 7.722, 14.447], [0.8, 4.905, 5.145], [2.128, 2.08, 16.916], [4.585, 4.313, 16.387], [7.079, 1.211, 14.972], [0.868, 6.426, 5.712], [5.587, 4.603, 10.845], [1.425, 3.586, 5.893], [3.498, 0.993, 8.235], [4.831, 1.484, 5.538], [4.603, 10.494, 7.605], [7.972, 8.989, 10.31], [6.742, 6.724, 6.521], [9.913, 8.779, 6.453], [4.023, 2.496, 7.837], [3.46, 0.788, 9.831], [1.21, 2.527, 9.966], [9.913, 8.736, 12.258], [8.424, 5.715, 10.292], [6.857, 8.356, 6.765], [3.536, 6.107, 10.341], [1.423, 6.312, 12.058], [9.495, 3.592, 9.096], [5.891, 7.263, 10.458], [1.055, 6.288, 7.331], [2.406, 7.0, 11.061], [4.304, 5.472, 15.248], [1.317, 7.613, 8.221], [0.301, 9.02, 13.526], [0.813, 2.128, 5.49], [10.058, -0.296, 14.361], [2.126, 0.716, 7.383], [5.686, 1.86, 15.357], [10.127, 1.706, 12.148], [6.137, 9.443, 5.769], [7.832, 3.298, 11.314], [1.374, 7.454, 9.804], [4.653, 0.579, 10.929], [1.921, 3.086, 12.52], [3.118, 8.36, 11.625], [5.452, 5.758, 6.892], [6.184, 3.344, 11.62], [3.242, 7.932, 6.1], [4.287, 6.706, 6.285], [5.587, 9.879, 10.467], [4.372, 2.923, 6.294], [5.309, 5.519, 8.498], [0.727, 2.721, 11.536], [4.068, 6.85, 16.132], [1.209, 6.203, 16.41], [8.108, 5.135, 18.335], [2.86, 2.675, 21.69], [4.611, 4.089, 22.176], [4.775, 4.917, 18.312], [1.055, 5.222, 18.277], [4.61, 9.336, 22.19], [6.365, 5.201, 21.896], [6.315, 7.678, 19.58], [9.859, 2.671, 21.694], [1.11, 4.086, 22.176], [2.961, 7.474, 19.673], [6.5, 8.815, 17.799], [2.86, -0.051, 21.894], [9.804, 7.826, 19.536], [4.609, 7.962, 23.662], [2.331, 7.871, 15.834], [8.106, 2.713, 23.649], [7.83, -0.195, 18.298], [8.153, 3.882, 20.079], [9.861, 1.42, 23.278], [2.86, 7.923, 21.706], [4.607, 2.717, 23.647], [1.111, 9.334, 22.19], [8.435, 1.482, 19.221], [8.226, 4.957, 16.216], [1.111, 3.93, 20.069], [9.766, 6.233, 15.608], [8.496, 7.682, 15.285], [8.112, 4.087, 22.18], [1.11, 5.521, 23.707], [8.025, 9.153, 20.033], [4.611, 0.278, 23.706], [6.358, 2.676, 21.692], [6.358, 7.924, 21.706], [3.147, 4.993, 14.27], [9.77, 9.38, 18.081], [1.111, 0.276, 23.708], [1.113, 2.715, 23.647], [2.16, 3.479, 17.696], [2.861, 6.668, 23.286], [4.612, 3.47, 19.792], [8.116, 5.52, 23.71], [9.86, -0.056, 21.899], [6.362, -0.051, 21.896], [1.591, 9.666, 16.213], [2.514, 1.943, 15.369], [5.78, 5.663, 14.624], [1.117, 9.086, 20.003], [9.862, 5.199, 21.892], [9.859, 7.92, 21.705], [4.61, 5.522, 23.706], [6.545, 2.495, 19.593], [8.109, 9.334, 22.192], [6.361, 1.424, 23.277], [3.581, 8.696, 14.304], [1.193, -0.341, 18.218], [9.877, 3.887, 18.082], [0.939, 1.25, 19.544], [2.861, 1.425, 23.276], [4.587, 8.956, 19.979], [2.859, 5.201, 21.891], [6.352, 6.217, 17.983], [7.882, 0.551, 16.338], [10.044, 2.598, 19.668], [8.111, 0.275, 23.712], [9.862, 6.667, 23.286], [1.111, 7.962, 23.662], [6.362, 6.67, 23.287], [4.768, 6.4, 19.911], [8.106, 7.961, 23.663], [9.691, 6.478, 17.823], [2.92, 1.069, 17.958], [8.539, 0.004, 11.99], [2.64, 2.542, 19.656], [7.238, -0.017, 13.928], [1.189, 0.568, 14.953], [0.577, 1.451, 16.864], [9.111, 3.302, 13.093], [6.508, 3.874, 15.132], [2.96, 5.792, 18.461], [1.454, 4.894, 13.343], [1.664, 9.927, 13.182], [5.938, 3.395, 13.168], [6.408, 7.298, 15.936], [3.88, 2.655, 13.817], [9.541, 2.947, 16.101], [10.178, 4.601, 14.368], [2.723, 8.539, 17.966], [8.511, 9.559, 15.169], [9.597, 7.48, 10.547], [6.071, 0.781, 18.808], [0.966, 6.627, 19.723], [8.123, 6.62, 19.796], [4.545, -0.454, 17.878], [8.068, 2.482, 14.54]]}, "run_times": ["melt and quench of 2 cells with the learned potential PET-MAD, 64 runs (168 atoms): 3,122 to 6,261 s each on 4 vCPUs (AMD EPYC, Intel Xeon).", "r²SCAN relaxation, 127 runs (168 atoms): 114 to 1,164 s each on 16 vCPUs (AMD EPYC, Intel Xeon).", "HSE06 single point, 4 runs (168 atoms): 612 to 856 s each on 16 vCPUs (AMD EPYC, Intel Xeon)."]}